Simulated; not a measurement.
{"formula": "Nb3Ru5B2", "space_group": "P4/mbm", "property": "surface energy and work function", "of": {"face": "(1 1 0)", "terminations": ["B, with NbRu2 at 0.73 Å beneath it as cut", "2 Ru, with Nb2Ru2B2 at 1.40 Å beneath it as cut"]}, "method": {"name": "r²SCAN on a slab", "program": "dft", "known_error": "In our r²SCAN tests, work functions were 0.2 eV too low on average and up to 0.7 (37 faces of 16 crystals), and five elements' mean surface energies within 21% of measurement; compounds' are untested."}, "notes": ["The surface stress is rough: in our test on one face of a metal, it went from 0.8 to 1.9 N/m with the mesh and the thickness.", "The cut breaks 35.1 Nb–Ru (2.63 to 2.94 Å), 15.0 Ru–Ru (2.73 to 3.06 Å), 10.0 Nb–B (2.85 Å), 5.0 Nb–Nb (3.47 Å) and 5.0 Ru–B (2.20 Å) bonds per nm², for the two new faces together.", "The slab's two sides differ, so its energy and stress are their means, and any pair of numbers is in the order of the terminations.", "The slab is bare and stoichiometric. A learned potential (PET-OMat) chose its cut and starting positions, from which r²SCAN relaxed it, with its middle held. A reconstruction may have been missed, and no other thickness was tried."], "values": {"mean_surface_energy_J_per_m2": 3.04, "work_function_eV": [4.33, 4.09], "mean_tensile_surface_stress_averaged_over_directions_N_per_m": 1.9, "outer_atoms_move_out_from_slab_middle_A": [{"B": -0.35}, {"Ru": -0.22}]}, "structure": {"cell": {"a": 9.407, "c": 2.999}, "sites": [["Nb", "2a", 0, 0, 0], ["Nb", "4g", 0.1762, 0.6762, 0], ["Ru", "2c", 0, 0.5, 0.5], ["Ru", "8j", 0.0713, 0.2184, 0.5], ["B", "4g", 0.3786, 0.8786, 0]], "relaxed_in": "r²SCAN", "starting_structure": "a calculated one from the Materials Project", "slab": {"atoms": 40, "thickness_A": 13.3, "surface_cell": {"a": 3.0, "b": 13.3, "gamma": 90.0}}}, "ground_state": {"method": "r²SCAN", "program": "dft", "energy_above_hull_meV_per_atom": 0, "magnetic_order": "none"}, "notes_on_the_results": {"notes": ["Another cut of this face gives 3.03 J/m², as the mean of its two sides."]}, "run_times": {"this_property": ["The learned potential PET-OMat, first guess at the structure, which DFT may not use (20 atoms): 9 s on 4 vCPUs (AMD EPYC).", "The learned potential PET-OMat, screening and relaxations of candidate slabs, 3 runs (at most 112 atoms): from 53 s (1 face) to 2.5 min (9 faces) on 16 vCPUs (AMD EPYC), summing to 5.3 min.", "r²SCAN relaxation in a fixed cell, 2 runs (cell with vacuum): 1.9 min (40 atoms, 52 k-points, 7 steps) and 3.0 min (60 atoms, 26 k-points, 6 steps) on 16 vCPUs (AMD EPYC).", "r²SCAN relaxation in a fixed cell (40 atoms, 39 k-points, cell with vacuum, 7 steps): 2.5 min on 4 vCPUs (Intel Xeon 6975P-C).", "r²SCAN single point (40 atoms, 114 k-points, cell with vacuum): 6 s on one H100 GPU.", "r²SCAN single point, 3 runs (20 atoms): from 99 s (912 k-points) to 4.4 min (950 k-points) on 4 vCPUs, summing to 8.6 min.", "r²SCAN single point, 2 runs (cell with vacuum): 37 s (40 atoms, 95 k-points) and 98 s (60 atoms, 57 k-points) on 16 vCPUs (AMD EPYC).", "r²SCAN relaxation in a fixed cell, 2 runs (cell with vacuum, 6 steps): 1.9 min (80 atoms, 21 k-points) and 2.8 min (60 atoms, 26 k-points) on 16 vCPUs (AMD EPYC).", "r²SCAN single point, 3 runs: from 42 s (40 atoms, 500 k-points) to 2.9 min (80 atoms, 50 k-points, cell with vacuum) on 16 vCPUs (AMD EPYC), summing to 5.7 min.", "Together these used 6.8 vCPU-hours and 6 s of an H100.", "These runs were for 5 cuts of its faces together."]}}